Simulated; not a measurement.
{"formula": "Nb2NiTe2Se4", "space_group": "C2/m", "property": "orbital make-up of the electronic states", "method": {"name": "r²SCAN+rVV10, with Löwdin's projections of the states", "program": "our DFT code", "known_error": "In our tests on 61 crystals, our DFT code and VASP agreed within 0.05 eV on a centre and 1 point on a share nine times in ten, but another choice of orbitals often changes a share by 10 to 60% of itself, and typically moves a centre by 0.1 eV, or by 0.3 for an early metal's d and 0.7 for a metal's p."}, "notes": ["Our DFT code projects the states on free atoms' orbitals, made orthogonal by Löwdin's method, and our own script averages over energy, so counts and shares are approximate.", "A shell's centre is the mean energy of the middle 80% of its filled states, over all its element's atoms, and its marks are the means around their 10% and 90% points. Its count includes its share of the bonds, so a formally empty shell has one too.", "Energies are from the Fermi level, and states are counted down to −12 eV, or −17 for Nb 4d, Te 5s, Te 5p and Se 4p. A shell may have gaps between its marks, so its centre is a mean and needn't be a level. Weight in a distant band can pull a mark far out, and the centre too.", "Densities of states are of both spins, and are converged to about 5%, except beside narrow peaks and in dips. Those at the Fermi level are averaged over about 0.1 eV, so beside a steep edge they take in its tail.", "The rest of the states lies in shells that aren't named, such as most elements' outer s, or in no orbital, as between the atoms. Most metals' empty p shells aren't projected on, so their neighbours' counts and shares take in part of that weight.", "These states are calculated without spin–orbit coupling, which would split Se 4p and Te 5p."], "values": {"filled_shells": {"Ni 3d": {"electrons_per_atom": 8.8, "centre_eV": -1.86, "lower_mark_eV": -3.7, "upper_mark_eV": -0.9}, "Nb 4d": {"electrons_per_atom": 4.1, "centre_eV": null, "lower_mark_eV": null, "upper_mark_eV": -0.8}, "Te 5s": {"electrons_per_atom": 1.8, "centre_eV": -11.35, "lower_mark_eV": -12.1, "upper_mark_eV": -7.1}, "Te 5p": {"electrons_per_atom": 4.1, "centre_eV": -3.0, "lower_mark_eV": -5.2, "upper_mark_eV": -0.8}, "Se 4p": {"electrons_per_atom": 4.3, "centre_eV": -3.21, "lower_mark_eV": -5.2, "upper_mark_eV": -1.0}}, "states_at_the_fermi_level_per_eV_per_atom": 0.25, "mean_states_per_eV_per_atom_in_ranges_from_the_fermi_level": {"−1.5 to 0 eV": 0.83, "−0.3 to 0 eV": 0.27, "0 to 0.3 eV": 0.2, "0 to 1.5 eV": 0.42}, "shares_at_the_fermi_level_percent": {"Nb 4d": 44, "Se 4p": 25, "Te 5p": 13, "Ni 3d": 11, "the rest": 7}, "states_at_the_fermi_level_per_eV_per_atom_of_its_element": {"Ni 3d": 0.25, "Nb 4d": 0.49, "Te 5s": 0.003, "Te 5p": 0.14, "Se 4p": 0.14}}, "structure": {"cell": {"a": 13.379, "b": 3.467, "c": 11.515, "beta": 125.9}, "sites": [["Ni", "2a", 0, 0, 0], ["Nb", "4i", 0.3128, 0, 0.7028], ["Te", "4i", 0.2307, 0, 0.1393], ["Se", "4i", 0.0095, 0, 0.2064], ["Se", "4i", 0.3471, 0, 0.488]], "relaxed_in": "r²SCAN+rVV10", "starting_structure": "a calculated one from the Open Quantum Materials Database"}, "ground_state": {"method": "r²SCAN+rVV10", "program": "our DFT code", "energy_above_hull_meV_per_atom": 121, "magnetic_order": "none"}, "notes_on_the_results": {"notes": ["Part of Nb 4d lies far down, among the s bands, which pull its lower mark down to −8.4 eV, and can pull its centre too, which comes out at −2.99 eV, so neither is given as a value.", "Within 1.5 eV of the Fermi level the density of states, per eV and atom and averaged over about 0.1 eV, is highest (1.52) at −1.30 eV. It stays above half of that from −2.12 to −0.78 eV, which reaches beyond those 1.5 eV. Within 1.5 eV of the Fermi level it is lowest (0.19) at +0.20 eV."]}, "run_times": {"this_property": ["Our DFT code, r²SCAN+rVV10 single point with density of states (9 atoms, 11×11×11 k-mesh, 20×20×20 k-mesh for the density of states): 10 min on 16 vCPUs (Intel Xeon)."]}}